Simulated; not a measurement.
{"formula": "Hf3Zn3Al", "space_group": "Imm2", "property": "relaxed structure and formation energy", "method": {"name": "r²SCAN", "program": "dft", "known_error": "On alloys and other crystals with few anions or none in our tests, it missed measured formation enthalpies by 0.05 eV per atom and volumes by 1.5% on average. Its competing phases and elements may have used any of our builds. Put on one zero, their energies agreed within 0.13 meV per atom in nine of ten, but about one magnetic run in fifty ended in another state."}, "notes": ["A learned potential took the relaxation's first steps, and DFT finished it. No distortion of lower symmetry was looked for, except any that an order of spins or orbitals brings, so the crystal may be unstable against one.", "The values with spin–orbit coupling rest on a further run, with no atom moved. All the others leave it out.", "The hull is built from a list of measured and predicted phases of these elements, in the same method. Most of those were relaxed by a learned potential and then loosely by DFT, which in a few left the potential's cell as it was.", "In our tests the cohesive energies of 22 transition metals missed by 0.4 eV per atom on average, and a compound carries its elements' errors in proportion.", "The states at the Fermi level are averaged over about 0.1 eV.", "A label such as Hf1 counts that element's sites, in the structure's order.", "The formation energy is relative to hcp Hf, hcp Zn and fcc Al.", "Our list of phases has no other structure of this formula, so none was compared."], "values": {"formation_energy_eV_per_atom": -0.301, "energy_above_hull_meV_per_atom": 36, "cohesive_energy_eV_per_atom": 4.17, "band_gap_eV": 0.0, "states_at_fermi_level_per_eV_per_atom": 0.57, "unenhanced_sommerfeld_coefficient_mJ_per_K2_per_mol_of_atoms": 1.34, "density_g_per_cm3": 10.19, "volume_Å3_per_atom": 17.65, "magnetic_order": "none", "formation_energy_with_spin_orbit_eV_per_atom": -0.301, "band_gap_with_spin_orbit_eV": 0.0, "states_at_fermi_level_with_spin_orbit_per_eV_per_atom": 0.57, "dimensions_of_bonding": 3, "is_polar": true, "nearest_neighbours_Å": {"Zn–Zn": 2.48, "Zn–Al": 2.49, "Hf–Zn": 2.86}, "neighbours": {"Hf1": "7 Zn (4 at 2.86, 1 at 2.89 and 2 at 2.92 Å) and 6 Hf (4 at 3.18 and 2 at 3.22 Å)", "Hf2": "5 Zn at 2.87 Å, 2 Al at 2.96 Å and 6 Hf (4 at 3.18 and 2 at 3.22 Å)", "Hf3": "8 Zn (4 at 2.90, 2 at 3.02 and 2 at 3.09 Å), 4 Al at 2.93 Å and 2 Hf at 3.22 Å", "Zn1": "4 Zn (2 at 2.48 and 2 at 3.22 Å, the nearest two 115° apart) and 7 Hf (4 at 2.86, 1 at 2.87 and 2 at 3.02 Å)", "Zn2": "2 Al at 2.50 Å (114° apart), 7 Hf (4 at 2.87, 1 at 2.89 and 2 at 3.09 Å) and 2 Zn at 3.22 Å", "Zn3": "4 Zn (2 at 2.48 and 2 at 3.22 Å), 1 Al at 2.49 Å and 6 Hf (4 at 2.90 and 2 at 2.92 Å)", "Al": "3 Zn (1 at 2.49 and 2 at 2.50 Å), 6 Hf (4 at 2.93 and 2 at 2.96 Å) and 2 Al at 3.22 Å"}, "lowest_mixture_of_other_formulas": [{"formula": "HfZn2", "space_group": "Fd-3m", "share_of_atoms": 0.543, "formation_energy_eV_per_atom": -0.288, "structure_is_from": "the Materials Project"}, {"formula": "Hf4Al3", "space_group": "P6/mmm", "share_of_atoms": 0.333, "formation_energy_eV_per_atom": -0.446, "structure_is_from": "the Materials Project"}, {"formula": "Hf6Zn7", "space_group": "R-3m", "share_of_atoms": 0.124, "formation_energy_eV_per_atom": -0.256, "structure_is_from": "OQMD"}], "energy_above_that_mixture_meV_per_atom": 36}, "structure": {"cell": {"a": 3.221, "b": 4.179, "c": 18.361}, "sites": [["Hf", "2a", 0, 0, 0], ["Hf", "2a", 0, 0, 0.4035], ["Hf", "2b", 0, 0.5, 0.1988], ["Zn", "2a", 0, 0, 0.5599], ["Zn", "2a", 0, 0, 0.8425], ["Zn", "2b", 0, 0.5, 0.6326], ["Al", "2b", 0, 0.5, 0.768]], "relaxed_in": "r²SCAN", "before_relaxation": {"source": "a calculated one from the Alexandria database", "space_group": "Imm2", "cell": {"a": 3.218, "b": 4.229, "c": 18.547}, "sites": [["Hf", "2a", 0, 0, 0], ["Hf", "2a", 0, 0, 0.4062], ["Hf", "2b", 0, 0.5, 0.2012], ["Zn", "2a", 0, 0, 0.5615], ["Zn", "2a", 0, 0, 0.8439], ["Zn", "2b", 0, 0.5, 0.6345], ["Al", "2b", 0, 0.5, 0.7699]]}}, "notes_on_the_results": {"notes": ["No lower state came from starting with parallel or opposed spins."]}, "run_times": {"relaxation_and_ground_state": ["The learned potential PET-MAD, first guess at the structure, which DFT may not use (7 atoms): 12 s on 4 vCPUs (Intel Xeon).", "r²SCAN single point, 10 runs (7 atoms): from 15 s (80 k-points, spin-polarised) to 43 s (336 k-points, spin-polarised, light settings) on 4 vCPUs (AMD EPYC), summing to 4.2 min.", "r²SCAN single point, 4 runs (14 atoms, spin-polarised, light settings): from 22 s (162 k-points) to 37 s (144 k-points) on 16 vCPUs (AMD EPYC), summing to 1.9 min.", "r²SCAN relaxation (7 atoms, 288 k-points, 5 steps): 32 s on 4 vCPUs (AMD EPYC).", "r²SCAN single point with band energies (7 atoms, 400 k-points, bands at 282 k-points): 19 s on 16 vCPUs (AMD EPYC).", "r²SCAN single point with density of states (7 atoms, 200 k-points, 1,600-point k-mesh for the density of states): 30 s on 4 vCPUs (AMD EPYC).", "r²SCAN+SOC single point with density of states (7 atoms, 200 k-points, 1,600-point k-mesh for the density of states): 34 s on 16 vCPUs (AMD EPYC).", "Together these used 67 vCPU-minutes."]}}